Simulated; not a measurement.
{"formula": "BaSe2S", "space_group": "P-42_1m", "property": "band gap", "method": {"name": "HSE06, without phonons or spin–orbit coupling, but for the values that name the coupling", "program": "dft", "known_error": "In our tests on 150 semiconductors to which it gave 1 to 4 eV, HSE06 missed the measured gap by 0.3 eV on average, and was up to about 1 eV too narrow in ionic ones."}, "notes": ["HSE06's band edges were sought on its k-mesh, at points where the ground state's bands lie at or near their edges, and where its own levels pointed to a narrower gap. So a place that symmetry doesn't fix is usually taken from those bands, and is only rough.", "In our tests on 16 gaps under 4 eV, HSE06 with the coupling was 0.2 eV narrower than measured on average, and it can be 1 eV narrower in an ionic crystal.", "Coordinates of k are in the reciprocal axes of the conventional cell."], "structure": {"cell": {"a": 7.139, "c": 4.301}, "sites": [["Ba", "2a", 0, 0, 0], ["Se", "4e", 0.1872, 0.6872, 0.4787], ["S", "2c", 0, 0.5, 0.1984]], "relaxed_in": "r²SCAN+rVV10", "starting_structure": "a calculated one from the Open Quantum Materials Database"}, "values": {"band_gap_eV": 1.92, "gap_type": "indirect", "valence_top_at": "Γ", "conduction_bottom_at": "near k = (0, 0, 0.15)", "least_direct_gap_eV": 2.02, "least_direct_gap_at": "near k = (0, 0, 0.05)", "band_gap_with_spin_orbit_eV": 1.86}, "ground_state": {"method": "r²SCAN+rVV10", "program": "dft", "energy_above_hull_meV_per_atom": 52, "band_gap_eV": 1.29, "magnetic_order": "none"}, "notes_on_the_results": {"notes": ["At their nearest, the two edges' k-points lie 0.22 Å⁻¹ apart.", "The gap with spin–orbit coupling is HSE06's, less the 0.06 eV that the coupling takes from the gap in r²SCAN on this structure."]}, "run_times": {"this_property": ["HSE06 single point with band energies (8 atoms, 64 k-points, bands at 2 k-points): 26 s on 16 vCPUs (AMD EPYC).", "r²SCAN single point, 2 runs (8 atoms): 8 s (48 k-points) and 13 s (180 k-points) on 4 vCPUs (AMD EPYC).", "r²SCAN single point with band energies, 3 runs (8 atoms, 48 k-points): from 10 s (bands at 10 k-points) to 19 s (bands at 48 k-points) on 4 vCPUs (AMD EPYC), summing to 39 s.", "r²SCAN+SOC single point with band energies (8 atoms, 48 k-points, with a search for the band edges over many further k-points): 33 s on 16 vCPUs (AMD EPYC).", "Together these used 20 vCPU-minutes.", "Of these, the runs added for a study of the band edges with spin–orbit coupling (methods run: r²SCAN, r²SCAN+SOC) used 13 vCPU-minutes.", "A calculation may also rest on runs that weren't added for it."]}}